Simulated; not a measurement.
{"title": "F₂ breaking the Si–Si back bond of (*GeF)(*Si)₂SiF, on Si₀.₅Ge₀.₅(100)-(2×1), with one F on each dimer atom, at site 6", "sort": "cleavage of a back bond", "process": "chemical etching, by neutral molecules or atoms in a vacuum, with no ions, light or solvent", "equation": "(*GeF)(*Si)₂SiF + F₂(g) → (*GeF)(*Si)SiF₂ + *SiF", "notation": "A star marks an atom that is bound to the rest of the solid, a dot a dangling bond, and (g) one molecule or atom in the gas.", "surface": "Si₀.₅Ge₀.₅(100)-(2×1), with one F on each dimer atom. It was made from the H-ended face, with F in place of each H.", "molecules": ["F₂, fluorine"], "series": [{"series": "A molecule breaks one of a surface atom's bonds (the proton's relay: none; the surface: Si₀.₅Ge₀.₅(100)-(2×1), with one F on each dimer atom; the site: 6; the bond: to *Si (a back bond); the atom's end groups: F; the atom's bonds to the solid: 3)", "what_changes": "the etchant", "here": "F₂"}, {"series": "A molecule breaks one of a surface atom's bonds (the etchant: F₂; the proton's relay: none; the surface: Si₀.₅Ge₀.₅(100)-(2×1), with one F on each dimer atom; the site: 6; the atom's end groups: F; the atom's bonds to the solid: 3; the kind of bond: one to the solid)", "what_changes": "the bond", "here": "to *Si (a back bond)"}, {"series": "A molecule breaks one of a surface atom's bonds (the etchant: F₂; the proton's relay: none; the atom's end groups: F; the atom's bonds to the solid: 3; the kind of bond: one to the solid)", "what_changes": "the surface and its site, and where an atom has unlike bonds the one that breaks", "here": "Si₀.₅Ge₀.₅(100)-(2×1), with one F on each dimer atom; site 6; (*GeF)(*Si)₂SiF; bond to *Si (a back bond)"}, {"series": "A molecule breaks one of a surface atom's bonds (the etchant: F₂; the proton's relay: none; the surface: Si₀.₅Ge₀.₅(100)-(2×1), with one F on each dimer atom; the site: 6; the atom's end groups at first: F; the kind of bond: one to the solid; the earlier steps' gas: F₂)", "what_changes": "the number of earlier steps on that atom, and where an atom has unlike bonds the one that breaks", "here": "0, (*GeF)(*Si)₂SiF, bond to *Si (a back bond)"}, {"series": "A molecule breaks one of a surface atom's bonds (the etchant: X₂; the proton's relay: none; the surface: Si₀.₅Ge₀.₅(100)-(2×1), with one X on each dimer atom; the site: atom 55, (*GeX)(*Si)₂SiX; the bond: to *Si (a back bond); the atom's end groups: X; the atom's bonds to the solid: 3)", "what_changes": "the halogen X", "here": "F"}], "method": {"slab": "The slab was cut from the bulk crystal, with 7 atomic layers and an H-capped back. The lowest 2 layers and their H are held. For this record DFT relaxed all but the 32 held atoms of the slab's 80 (Ge₂₈Si₂₈H₁₆F₈), in a periodic cell of 11.07 by 11.07 Å at 90° (1.22 nm²) that is 22.5 Å high. The cell's sides and the held atoms' places were set beforehand, with our DFT code, another plane-wave PAW code.", "dft": "Plane-wave PAW DFT in VASP 6.6.1, with a cutoff of 500 eV, a 2×2 mesh of k-points shifted from Γ by 0.5 and 0.5 of a step, Gaussian smearing of 0.01 eV and a dipole correction. Each gas is one molecule in a box, at the same cutoff. The PAW datasets are VASP's F_GW_new, Ge_GW, Ge_d, H_GW and Si, whose projectors are applied in real space on slabs. Of an element's two, the one with the d shell as valence is for its atoms in the bonds that the search named, those that leave, those bound to N, O or F before the step, and a gas's. Structures were converged on r²SCAN+rVV10's own forces, to 0.03 eV/Å unless a doubt says otherwise, by our optimiser, in which a learned potential only chooses the next point. Each energy is then a single point from a fresh start, with its total moment held at a whole number. Where a closed shell on a slab had orbitals that polarise easily, or a narrow gap, a start with opposed moments was tried too, and a triplet if that won, if the gap was narrow or, in r²SCAN+rVV10, if one atom had filled and empty levels close together. A molecule with a small gap was tried at other total moments. Other methods began from r²SCAN+rVV10's moments, and on a slab kept an open shell's total. The lowest state is given, and that search can miss a lower one. The values in HSE06-D3(BJ), rev-vdW-DF2 and RPBE are such single points on r²SCAN+rVV10's structures, and not those methods' own minima or saddles. RPBE has no dispersion term, so can put a state that dispersion binds, as it does a large adsorbed molecule, far too high. Short launches in RPBE start each run, seed its spins, and print the charges of r²SCAN+rVV10's orbitals, which they then hold still. Their energies and forces, of which VASP can warn, aren't used. HSE06's exact exchange is on VASP's coarser grid (PRECFOCK = Fast), which by an estimate puts about 1% of such cases off by 0.02 to 0.05 eV, or over 10% of a small value.", "search": "Paths were searched with the potential PET-MAD (PET-MAD-S 1.6, learned from r²SCAN without spin), with D3(BJ) added. From 2 choices of reacting atoms it relaxed 80 poses with the bonds half made, tried to climb from 7 of them to saddles, and drove the bonds from 26 other starts, and found 0 paths. A path, or another reaction altogether, may exist. Beside those counts, a second search from 26 new starts, with another learned potential, offered DFT no further path. Paths that begin after some other reaction were refused. That was so for 24 of the first search's tries, so another reaction may come first. Products with no other broken bond were also sought from every side of the bond. A further try sought open lines along which to lead the etchant to the bond, but none looked promising in PET-MAD, so DFT followed none.", "zero_point_terms": "They are harmonic, from the vibrations of 10 atoms at and around the reacting bonds, with all the others held. DFT's are from central differences of 0.03 Å, which soften the turning of an X–H, so that a free H₂'s or HF's reads up to about 200i cm⁻¹. "}, "known_errors": ["Where 17 saddles from the same search were set against experiments, mostly for small molecules on silicon and metals, r²SCAN+rVV10's energy from the gas was off by 0.38 eV on average (70% of their mean size), and too low in 16. Against seven measured activation energies of eliminations from silanes, halodisilanes and germanes in the gas, r²SCAN+rVV10 with zero-point terms was off by 0.18 eV on average (8%), and missed our mark on the changes between like reactions (0.28 eV off, or about 100% of their mean size). On those molecules ωB97M-V (7%) and CCSD(T) (5%) met our marks. The highest step of one atom's removal didn't predict the measured activation energies of eight whole etches of Si and SiO₂, and missed our mark. Three of those, all by halogens or their atoms, had a stage for which no path to a stable product was found, and the other five were off by 0.8 eV on average (about 80%). These checks, and any counts of repeated searches, are from calculations in our DFT code, another code. The quickest 26 of 28 steps that were searched afresh in both codes had the same sort of outcome, though in one a search found only a part of the path. Their r²SCAN+rVV10 barriers and other energies differed by a mean 0.018 eV (under 2%), and by at most 0.05 eV but for two reaction energies (0.13 and 0.28 eV), whose searches probably found different products. The other 2 weren't compared.", "In a random 44 steps with a whole barrier, a harder search from another seed moved that by a mean 0.04 eV (3%), and lowered no highest saddle by over 0.05 eV, but in two it found only a barrier 0.3 or 0.5 eV (5 or 48%) higher. Of eight with a partial or stray path, it lowered one by 1.05 eV (75% of those barriers' mean). Of 11 with no barrier, it gave a saddle in one. ", "Energies are electronic ones, extrapolated to no smearing, with no zero-point, thermal or entropy terms and no spin–orbit coupling. They hold for this slab and coverage, and the slab's size wasn't varied for this case."], "doubts": ["In this step both of the molecule's halves form new bonds. A step in which one atom is taken and the rest escapes as a radical wasn't searched, and may be easier.", "The alloy is one random arrangement, with each layer half Ge and every dimer Si–Ge, whereas Ge gathers at a real face."], "reacting_bonds": {"mechanism_searched": "The reacting Si atom gains F, and the Si atom from which it parts gains F.", "where_the_product's_search_began": "directly", "bonds_to_form": ["Si55–F81", "Si48–F82"], "bonds_to_break": ["F81–F82", "Si55–Si48"]}, "outcome": "No path for this step was found, so the barrier is unknown. The search ended thus: “The search with the potential found no path.” The product is the lowest that a separate search with the potential found, relaxed by DFT.", "values": [{"quantity": "barrier", "definition": "No path was found.", "eV": null}, {"quantity": "reaction energy", "definition": "The energy of the surface after the step less that of the reactants apart. It's negative where the step releases energy.", "eV": {"r²SCAN+rVV10": -7.37, "HSE06-D3(BJ)": -7.03, "rev-vdW-DF2": -6.95, "RPBE": -6.3}, "agreement": "The slab's 3 methods with dispersion agree on the sign, and span 0.42 eV, or 6% of r²SCAN+rVV10's value. RPBE, without dispersion, has the same sign as r²SCAN+rVV10.", "zero_point_term_to_add_eV": {"r²SCAN+rVV10": 0.08}}], "states": {"about": "All of these are r²SCAN+rVV10's, unless a key names another method. An atom's number is its place in the cell, and a bonded neighbour is any atom within about 1.3 times the sum of the covalent radii, which at a saddle can be a mere contact. Energies count from the surface before the step, with any arriving gas far away. A slab's gap and edges are those of the whole thin slab at its k-points, surface states and underside included, so they aren't the material's own. Those points omit Γ, so they can overstate even the slab's gap, and serve only to compare states. Where a molecule has no bound empty level, its LUMO is a state of its box. The dipole is the whole cell's, and is positive where its positive end is on top. Bader's charges are left out where their basins were doubtful, and on a slab with covalent bonds between like atoms, where their signs can mislead. Hirshfeld's are on another scale, and are usually several times smaller. ", "in_order": [{"state": "the surface before the step", "is": "a minimum", "lengths_Å": {"Si55–Si48": 2.35}, "bonded_neighbours_Å": {"Si48": "Si55 2.35, Si35 2.36, Si40 2.38, Ge56 2.40", "Si55": "F79 1.59, Si47 2.35, Si48 2.35, Ge54 2.47"}, "hirshfeld_charges_e": {"Si48": 0.0, "Si55": 0.21}, "gap_eV": {"r²SCAN+rVV10": 1.41, "HSE06-D3(BJ)": 1.82}, "band_edges_from_the_vacuum_eV": {"r²SCAN+rVV10": {"highest_filled": -7.05, "lowest_empty": -5.64}, "HSE06-D3(BJ)": {"highest_filled": -7.38, "lowest_empty": -5.56}}, "dipole_e_Å": -1.4}, {"state": "the arriving gas", "is": "a molecule of F₂", "lengths_Å": {"F81–F82": 1.4}, "bonded_neighbours_Å": {"F81": "F82 1.40", "F82": "F81 1.40"}, "hirshfeld_charges_e": {"F81": 0.0, "F82": 0.0}, "homo_lumo_gap_eV": {"r²SCAN+rVV10": 4.66, "HSE06-D3(BJ)": 7.13}}, {"state": "the surface after the step", "is": "a minimum", "energy_eV": -7.37, "lengths_Å": {"Si55–F81": 1.58, "Si48–F82": 1.63, "F81–F82": 2.52, "Si55–Si48": 3.87}, "bonded_neighbours_Å": {"Si48": "F82 1.63, Si40 2.34, Si35 2.35, Ge56 2.39", "Si55": "F81 1.58, F79 1.60, Si47 2.40, Ge54 2.44", "F81": "Si55 1.58", "F82": "Si48 1.63"}, "hirshfeld_charges_e": {"Si48": 0.17, "Si55": 0.36, "F81": -0.17, "F82": -0.15}, "gap_eV": {"r²SCAN+rVV10": 1.62, "HSE06-D3(BJ)": 2.04}, "band_edges_from_the_vacuum_eV": {"r²SCAN+rVV10": {"highest_filled": -7.1, "lowest_empty": -5.47}, "HSE06-D3(BJ)": {"highest_filled": -7.4, "lowest_empty": -5.36}}, "dipole_e_Å": -1.43}]}, "structures": {"about": "Positions in Å of the reacting groups and the atoms that hold them, with the vacuum along +z. The minima and saddles are r²SCAN+rVV10's. The slab is periodic in its plane, so two bonded atoms may be printed a cell apart.", "the surface before the step": "Si35 2.77 -0.01 12.39; Si40 0.04 2.77 12.56; Si47 -1.30 -1.42 13.93; Si48 1.42 1.30 13.82; Ge54 2.26 -2.18 15.09; Si55 0.49 -0.45 15.09; Ge56 3.26 2.17 15.11; F79 0.14 -0.01 16.59", "the surface after the step": "Si35 2.74 -0.02 12.38; Si40 0.04 2.87 12.44; Si47 -1.30 -1.54 14.11; Si48 1.48 1.50 13.68; Ge54 2.38 -2.36 15.19; Si55 0.26 -1.40 15.93; Ge56 3.26 2.20 15.11; F79 -0.14 -2.64 16.87; F81 0.29 -0.17 16.92; F82 0.36 0.73 14.57"}, "run_times": ["r²SCAN+rVV10 relaxation in VASP, with the learned potential PET-MAD choosing the steps, 2 runs (80 atoms): 588 to 667 s each on 16 vCPUs (AMD EPYC).", "r²SCAN+rVV10 single point in VASP, after a rough start in RPBE, 9 runs (80 to 82 atoms): 324 to 498 s each on 32 vCPUs (AMD EPYC).", "search for the step's paths with the learned potential PET-MAD and D3(BJ), 2 runs (82 atoms): 1,670 to 4,513 s each on 16 vCPUs (AMD EPYC).", "starts for a second search with the learned potential PET-MAD and D3(BJ), 2 runs (82 atoms): 188 to 224 s each on 8 vCPUs (AMD EPYC).", "searches for saddles and their ends with a learned potential, and not DFT, 2 runs (82 atoms): 34 to 118 s each on one shared H100.", "search for the lowest product with the learned potential PET-MAD and D3(BJ), 2 runs (82 atoms): 229 to 327 s each on 16 vCPUs (AMD EPYC).", "r²SCAN+rVV10 relaxation of a molecule in VASP, with the learned potential PET-MAD choosing the steps (2 atoms): 123 s on 8 vCPUs (AMD EPYC).", "r²SCAN+rVV10 single point of a molecule in VASP, after a rough start in RPBE (2 atoms): 95 s on 8 vCPUs (AMD EPYC).", "r²SCAN+rVV10 relaxation in VASP, with the learned potential PET-MAD choosing the steps, 7 runs (80 to 82 atoms): 333 to 2,798 s each on 32 vCPUs (AMD EPYC, Intel Xeon).", "rev-vdW-DF2 single point of a molecule in VASP, after a rough start in RPBE (2 atoms): 82 s on 8 vCPUs (AMD EPYC).", "RPBE single point of a molecule in VASP, after a rough start in RPBE (2 atoms): 48 s on 8 vCPUs (AMD EPYC).", "HSE06-D3(BJ) single point of a molecule in VASP, after a rough start in RPBE (2 atoms): 30 s on 8 vCPUs (AMD EPYC).", "rev-vdW-DF2 single point in VASP, after a rough start in RPBE, 5 runs (80 to 82 atoms): 221 to 1,026 s each on 16 vCPUs (AMD EPYC, Intel Xeon).", "RPBE single point in VASP, after a rough start in RPBE, 5 runs (80 to 82 atoms): 189 to 325 s each on 16 vCPUs (AMD EPYC, Intel Xeon).", "HSE06-D3(BJ) single point in VASP, after a rough start in RPBE, 5 runs (80 to 82 atoms): 658 to 4,640 s each on 32 vCPUs (AMD EPYC, Intel Xeon).", "r²SCAN+rVV10 force constants by finite differences in VASP, 5 runs (80 to 82 atoms): 2,989 to 7,333 s each on 32 vCPUs (AMD EPYC, Intel Xeon).", "r²SCAN+rVV10 force constants by finite differences in VASP (2 atoms): 323 s on 8 vCPUs (AMD EPYC).", "r²SCAN+rVV10 search for saddles and their ends in VASP, with the learned potential PET-MAD choosing the steps (82 atoms): 86,492 s on 32 vCPUs (AMD EPYC).", "search for open lines to the bond with the learned potential PET-MAD and D3(BJ) (82 atoms): 436 s on 16 vCPUs (AMD EPYC).", "search for an intact product with the learned potential PET-MAD and D3(BJ) (82 atoms): 274 s on 16 vCPUs (AMD EPYC)."]}